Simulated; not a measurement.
{"formula": "Fe3ZnAl4", "space_group": "P4/mmm", "property": "magnetic ground state among collinear orders", "method": {"name": "r²SCAN", "program": "dft", "known_error": "On metals of V to Ni other than oxides and halides in our tests, it told rightly whether a magnet has a net moment or is an antiferromagnet in 82 of 96, made strong magnets' net moments 14% too large on average, and gave moments to 13 of 22 that have no magnetic order. Its competing phases and elements may have used any of our builds. Put on one zero, their energies agreed within 0.13 meV per atom in nine of ten, but about one magnetic run in fifty ended in another state."}, "notes": ["The moments are spins alone, and a site's is that within a sphere whose radius is about 0.4 of its atom's shortest bond.", "A label such as Fe1 counts that element's sites, in the structure's order.", "Moments that are too large can reverse the polarisation's sign, as they do in iron.", "r²SCAN puts the magnetic metals Cr, Fe and Co too low in energy beside many of their compounds, so one that has been made can seem unstable, most of all where that element is among its competing phases.", "In our tests r²SCAN made most magnetic metals' net moments too large, a few by over half. A weak moment can be several times too large, and even a large one may not be real."], "caution": "Some of these results are doubtful; see the notes after them.", "values": {"magnetic_order": "ferrimagnetic", "kind_of_order_is_decided_in_this_method": true, "net_moment_μB_per_formula_unit": 2.9, "magnetisation_T": 0.32, "site_moments_μB": {"Fe1": 2.57, "Fe2": -2.09, "Fe3": 2.42, "Zn": 0.04}, "spin_polarisation_at_fermi_level_percent": -43, "list_of_orders": [{"order": "the ground state's order (spins opposed in none of the Fe1–Fe3 pairs at 2.68 Å and all of the Fe1–Fe2 pairs at 3.66 Å)", "energy_meV_per_magnetic_atom": -2.0}, {"order": "parallel spins", "energy_meV_per_magnetic_atom": 0}, {"order": "spins opposed in half of the Fe1–Fe3 pairs at 2.68 Å and all of the Fe1–Fe2 pairs at 3.66 Å", "energy_meV_per_magnetic_atom": 48}, {"order": "spins opposed in all of the Fe1–Fe3 pairs at 2.68 Å and none of the Fe1–Fe2 pairs at 3.66 Å", "energy_meV_per_magnetic_atom": 54}]}, "structure": {"cell": {"a": 3.748, "c": 7.483}, "sites": [["Fe", "1a", 0, 0, 0], ["Fe", "1b", 0, 0, 0.5], ["Fe", "1c", 0.5, 0.5, 0], ["Zn", "1d", 0.5, 0.5, 0.5], ["Al", "4i", 0, 0.5, 0.2432]], "relaxed_in": "r²SCAN", "starting_structure": "a calculated one from the Alexandria database"}, "ground_state": {"method": "r²SCAN", "program": "dft", "energy_above_hull_meV_per_atom": 56}, "notes_on_the_results": {"notes": ["By their coarse meshes of k-points, the list's energies can be several meV off.", "The polarisation is averaged over about 0.1 eV, and is negative since it favours the minority spin.", "The crystal's relaxation moved far from the starting structure.", "Spins are parallel out to 2.65 Å, and opposed in all of the Fe1–Fe2 pairs at 3.74 Å and in none of the Fe1–Fe1 pairs at 3.75 Å.", "This is the lowest state found from 28 collinear starts. The list's distances and energies, per Fe, are from rougher runs with fewer k-points, on one structure close to the final one. With the two compared states relaxed and with the full k-points, this state lies 12.1 meV per Fe below parallel spins. The list leaves out further states, from +117 up.", "This order ends lower than in the list, after a relaxation that strains the crystal by up to 2.2%."]}}